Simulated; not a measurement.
{"formula": "C10H4Fe2O7S", "space_group": "P-1", "property": "effective masses", "method": {"name": "r²SCAN+rVV10 without spin–orbit coupling or phonons, as the bare bands' conductivity masses, averaged over each edge's carriers at 300 K", "program": "The DFT code and BoltzTraP2 26.3.1"}, "notes": ["A carrier's mass is the harmonic mean over directions.", "The distance to the next band is the least at one k-point, among the states within 0.1 eV of the edge.", "A density-of-states mass gives the effective density of states at 300 K, and can lie under the conductivity mass where a band isn't parabolic.", "Values are capped at 50 mₑ. A heavier mass is only rough, and the interpolation's noise can make it far too light.", "Coordinates of k are in the reciprocal axes of the conventional cell.", "The remaining notes are on the crystal's structure and ground state.", "In a crystal of molecules, the gap in r²SCAN+rVV10 was typically 35 to 45% narrower than by G₀W₀ in our tests."], "structure": {"cell": {"a": 6.545, "b": 6.696, "c": 15.482, "alpha": 86.47, "beta": 87.25, "gamma": 64.09}, "sites": [["Fe", "2i", 0.0963, 0.2882, 0.2927], ["Fe", "2i", 0.2256, 0.0594, 0.1589], ["H", "2i", 0.2406, -0.0213, 0.4842], ["H", "2i", 0.4006, 0.7083, 0.4489], ["H", "2i", 0.5141, -0.0955, 0.4344], ["H", "2i", 0.5412, -0.047, 0.2791], ["C", "2i", 0.0381, 0.9393, 0.3352], ["C", "2i", 0.032, 0.4875, 0.7831], ["C", "2i", 0.0532, 0.1978, 0.067], ["C", "2i", 0.0742, 0.6054, 0.613], ["C", "2i", 0.254, 0.9499, 0.3465], ["C", "2i", 0.3044, 0.3699, 0.3211], ["C", "2i", 0.3329, 0.7792, 0.1357], ["C", "2i", 0.3586, 0.8829, 0.4337], ["C", "2i", 0.3655, -0.0164, 0.2709], ["C", "2i", 0.4549, 0.0977, 0.1087], ["O", "2i", 0.0542, 0.7126, 0.9917], ["O", "2i", 0.0619, 0.1355, 0.6152], ["O", "2i", 0.1252, 0.3362, 0.829], ["O", "2i", 0.1742, 0.5414, 0.5502], ["O", "2i", 0.413, 0.5915, 0.1265], ["O", "2i", 0.3995, 0.8825, 0.9287], ["O", "2i", 0.4404, 0.4217, 0.3405], ["S", "2i", 0.0869, 0.8971, 0.7638]], "relaxed_in": "r²SCAN+rVV10", "starting_structure": "a measured one from the Crystallography Open Database"}, "values": {"electron_mass_mₑ": 27, "electron_masses_by_direction_mₑ": {"at 10° from a": 14, "at 16° from the normal to the ac plane": 36, "at 10° from the normal to the ab plane": "over 50"}, "electron_density_of_states_mass_mₑ": 10, "effective_density_of_conduction_states_at_300_K_per_cm3": 7.9e+20, "conduction_bottom_at": "Γ", "distance_to_the_next_conduction_band_eV": 0.0, "hole_mass_mₑ": 45, "hole_masses_by_direction_mₑ": {"along c": 22, "at 3° from [1−10]": "over 50", "at 6° from [110]": "over 50"}, "hole_density_of_states_mass_mₑ": 16, "effective_density_of_valence_states_at_300_K_per_cm3": 1.6e+21, "valence_top_at": "zone-boundary point k = (0, 0, 0.5)", "distance_to_the_next_valence_band_eV": 0.02}, "ground_state": {"method": "r²SCAN+rVV10", "program": "dft", "energy_above_hull_meV_per_atom": 321, "magnetic_order": "none"}, "notes_on_the_results": {"notes": ["The conduction band comes within 0.02 eV of its bottom at the zone-boundary point k = (0, 0, 0.5) too.", "Electrons, whose edge lies at Γ: 14.2 mₑ at 10° from a, 36.3 at 16° from the normal to the ac plane and 70 at 10° from the normal to the ab plane, with a harmonic mean of 26.7. Their band comes within 0.02 eV of that edge at the zone-boundary point k = (0, 0, 0.5), where the gap counts as direct. Their density-of-states mass, with all bands and valleys, is 9.98 mₑ. At the edge's own wavevector, the next band lies 0.06 eV higher. Among the states within 0.1 eV of the edge, that vertical distance falls to zero.", "Holes, whose edge lies at the zone-boundary point k = (0, 0, 0.5): 21.6 mₑ along c, 72 at 3° from [1−10] and 170 at 6° from [110], with a harmonic mean of 45.4. Their density-of-states mass, with all bands and valleys, is 16.2 mₑ. At the edge's own wavevector, the next band lies 0.12 eV lower. Among the states within 0.1 eV of the edge, that vertical distance falls to about 0.02 eV.", "The remaining notes are on the crystal's structure and ground state.", "Its volume ends 10% smaller than in the measured structure from which it began. The calculation leaves out thermal and zero-point expansion."], "on_the_method": {"known_error": "We have no test on crystals of molecules or on bands as narrow as its electrons' and holes', whose masses depend strongly on the functional, and whose real carriers often hop as small polarons."}}, "run_times": {"this_property": ["r²SCAN+rVV10 single point with band energies, 5 runs (48 atoms, 24 k-points): from 6 s (bands at 1 k-point) to 2.4 min (bands at 320 k-points) on 16 vCPUs, summing to 6.4 min.", "BoltzTraP2, band interpolation and Boltzmann transport (48 atoms, 8 bands, 85 irreducible k-points): 3 s on 4 vCPUs (AMD EPYC).", "Together these used 1.7 vCPU-hours."]}}